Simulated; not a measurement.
{"formula": "KNaNbCl6", "space_group": "P-31c", "property": "a calculation that gave no result", "of": {"calculation": "magnetocrystalline anisotropy", "settings": {"functional": "r2SCAN", "self-consistent": false}}, "method": {"name": "magnetocrystalline anisotropy, for the crystal as relaxed in r²SCAN+rVV10", "program": "dft"}, "notes": ["The remaining notes are on the crystal's structure and ground state.", "Without a U, the gap in r²SCAN+rVV10 of a compound with moments on an open d shell can be several times too narrow.", "r²SCAN+rVV10 can choose the wrong magnetic order, or give one to a crystal that really has none."], "caution": "The crystal's structure or ground state is in some doubt; see the notes after the results.", "structure": {"cell": {"a": 6.832, "c": 12.67}, "sites": [["K", "2b", 0, 0, 0], ["Na", "2c", "1/3", "2/3", 0.25], ["Nb", "2d", "2/3", "1/3", 0.25], ["Cl", "12i", 0.037, 0.3867, 0.6382]], "relaxed_in": "r²SCAN+rVV10", "starting_structure": "a calculated one from the Alexandria database"}, "ground_state": {"method": "r²SCAN+rVV10", "program": "dft", "energy_above_hull_meV_per_atom": 39, "magnetic_order": "ferromagnetic", "kind_of_order_is_decided_in_this_method": false}, "notes_on_the_results": {"notes": ["The anisotropy is not settled, since second variation couldn't be solved, and self-consistent runs alone aren't made for an order of so low a symmetry. The finest k-mesh has 32 points, with a smearing of 0.05 eV.", "The remaining notes are on the crystal's structure and ground state.", "The magnetic order is undecided, since the lowest states are too close to rank with confidence.", "A distortion to a lower symmetry strains the crystal by up to 0.5% and shifts atoms by up to 0.03 Å, which is averaged out in the structure that is given."]}, "run_times": {"this_calculation": ["r²SCAN single point with force-theorem magnetic anisotropy, stopped by an error (18 atoms, 32 k-points, spin-polarised): 74 s on 16 vCPUs (Intel Xeon).", "r²SCAN single point (18 atoms, 32 k-points, spin-polarised): 23 s on 16 vCPUs (Intel Xeon).", "pymatgen, Ewald sums of magnetic dipoles: 1 s on 4 vCPUs (AMD EPYC).", "Together these used 26 vCPU-minutes."]}}